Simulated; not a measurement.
{"formula": "HgIn2I8", "space_group": "C2/m", "property": "electric field gradients and quadrupole couplings", "method": {"name": "r²SCAN+rVV10", "program": "dft", "known_error": "These runs use's own PAW data, which differ from the ground state's."}, "notes": ["The gradients are for atoms at rest. Vzz is the tensor's principal value of largest size. A coupling is the size of eQVzz/h, for the isotope's tabulated quadrupole moment Q (Stone, IAEA, INDC(NDS)-0833, 2021). A site's number counts its element's sites in the structure's order.", "Spin–orbit coupling is left out, which can move the gradients at and beside Hg, In and I. In our tests it moved some heavy elements' by next to nothing, and Bi's in Bi₂Se₃ by over half.", "We haven't compared a gradient at Hg with measurement, so the known error doesn't cover it.", "The remaining notes are on the crystal's structure and ground state.", "The gap of a halide in r²SCAN+rVV10 is typically 25 to 35% too narrow, by our tests.", "With spin–orbit coupling a gap in r²SCAN+rVV10 is usually too narrow, so it needn't be nearer the real one than the gap without."], "caution": "The crystal's structure or ground state is in some doubt; see the notes after the results.", "structure": {"cell": {"a": 15.111, "b": 8.568, "c": 7.101, "beta": 90.84}, "sites": [["Hg", "2a", 0, 0, 0], ["In", "4i", 0.1775, 0, 0.6058], ["I", "4i", 0.1818, 0, 0.2221], ["I", "4i", 0.3458, 0, 0.735], ["I", "8j", 0.0786, 0.244, 0.7514]], "relaxed_in": "r²SCAN+rVV10", "starting_structure": "a calculated one from the Alexandria database"}, "values": {"sites": {"Hg": {"Vzz_1e21_V_per_m2": 11.2, "asymmetry": 0.0, "Vzz_axis": "towards a neighbouring I", "isotope": "201Hg", "quadrupole_coupling_size_MHz": 105, "highest_NQR_line_MHz": 52.4}, "In": {"Vzz_1e21_V_per_m2": 6.26, "asymmetry": 0.64, "isotope": "115In", "quadrupole_coupling_size_MHz": 117, "highest_NQR_line_MHz": 18.8}, "I1": {"Vzz_1e21_V_per_m2": 56.8, "asymmetry": 0.53, "isotope": "127I", "quadrupole_coupling_size_MHz": 945, "highest_NQR_line_MHz": 270}, "I2": {"Vzz_1e21_V_per_m2": 67.0, "asymmetry": 0.02, "isotope": "127I", "quadrupole_coupling_size_MHz": 1114, "highest_NQR_line_MHz": 334}, "I3": {"Vzz_1e21_V_per_m2": -48.6, "asymmetry": 0.67, "isotope": "127I", "quadrupole_coupling_size_MHz": 809, "highest_NQR_line_MHz": 226}}}, "ground_state": {"method": "r²SCAN+rVV10", "program": "dft", "energy_above_hull_meV_per_atom": 40, "magnetic_order": "none"}, "notes_on_the_results": {"notes": ["The remaining notes are on the crystal's structure and ground state.", "The crystal's relaxation moved far from the starting structure."]}, "run_times": {"this_property": ["r²SCAN+rVV10 single point with electric field gradients (11 atoms, 90 k-points): 46 s on 4 vCPUs (Intel Xeon)."]}}